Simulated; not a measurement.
{"formula": "CsGdCdSe3", "space_group": "Cmcm", "property": "relaxed structure and ground state", "method": {"name": "PBEsol", "program": "VASP 6.6.1", "in_general": "The crystal is relaxed with density functional theory in VASP, a plane-wave PAW code, using PBEsol, a GGA functional, with spin. DFT starts from a learned potential's guess (PET-MAD or PET-OMat) where that lies near the starting structure, and from the starting structure too where the guess goes far. A few collinear magnetic orders are tried wherever a moment survives, and the relaxation keeps the starting symmetry unless such an order lowers it. All this is at 0 K, for perfectly ordered crystals, without zero-point energy, spin–orbit coupling, a Hubbard U or long-range dispersion forces. VASP gives the energies, forces and stresses, and our own optimiser moves the atoms and the cell, with the stress corrected for the finite cutoff."}, "values": {"volume_Å3_per_atom": 31.0, "density_g_per_cm3": 5.71, "formation_energy_eV_per_atom": -1.373, "band_gap_eV": 1.46, "least_direct_gap_eV": 1.46, "magnetic_order": "antiferromagnetic", "net_spin_moment_μB_per_formula_unit": 0.0, "largest_atomic_spin_moment_μB": 6.88}, "structure": {"cell": {"a": 4.258, "b": 15.824, "c": 11.041}, "sites": [["Cs", "4c", 0, 0.255, 0.25], ["Gd", "4a", 0, 0, 0], ["Cd", "4c", 0, 0.5387, 0.25], ["Se", "4c", 0, 0.9374, 0.25], ["Se", "8f", 0, 0.3797, 0.547]], "relaxed_in": "PBEsol", "starting_structure": "a measured one from the Crystallography Open Database", "before_relaxation": {"space_group": "Cmcm", "cell": {"a": 4.278, "b": 15.832, "c": 11.155}, "sites": [["Cs", "4c", 0, 0.2577, 0.25], ["Gd", "4a", 0, 0, 0], ["Cd", "4c", 0, 0.5417, 0.25], ["Se", "4c", 0, 0.9404, 0.25], ["Se", "8f", 0, 0.3786, 0.5471]]}}, "measured": ["Measured at 153 K: a = 4.278 Å, b = 15.832 Å and c = 11.155 Å (Mitchell et al., Inorganic Chemistry, 2003; COD 4313792). The relaxed volume is 1.5% smaller. In the measured cell, the relaxed fractional coordinates put every atom within 0.05 Å of its measured place."], "notes_on_the_results": {"notes": ["Relaxed CsGdCdSe₃: space group Cmcm, 12 atoms in the primitive cell, 31.00 Å³ per atom, 5.71 g/cm³", "Neighbours: Cs has 8 Se (2 at 3.59, 4 at 3.76 and 2 at 3.83 Å). Gd has 6 Se (4 at 2.90 and 2 at 2.93 Å) [GdSe₆ octahedron, angles 86 to 94°]. Cd has 4 Se (2 at 2.59 and 2 at 2.66 Å) [CdSe₄ tetrahedron, angles 106 to 120°]. Se1 has 2 Cd at 2.66 Å (106° apart), 2 Gd at 2.93 Å and 2 Cs at 3.59 Å. Se2 has 1 Cd at 2.59 Å, 2 Gd at 2.90 Å and 3 Cs (2 at 3.76 and 1 at 3.83 Å). The shortest Gd–Cd distance is 3.54 Å.", "Formation energy: −1.373 eV per atom, from bcc Cs (space group Im-3m), hcp Gd (space group P6_3/mmc, antiferromagnetic in PBEsol, unlike the real metal), hcp Cd (space group P6_3/mmc) and trigonal Se (space group P3_121).", "Magnetism: antiferromagnetic, with no net moment. Spins are opposed in all of the Gd–Gd pairs at 4.26 Å and in all at 5.52 Å. The spins form alternating (112) layers, 3.3 Å apart. The pairs that Se bridges at over 140° are Gd–Se–Gd at 5.52 Å (141°), all opposed. The moments within atomic spheres, whose radii are about 0.4 of each atom's shortest bond and so grow with it, are Gd ±6.88 μB.", "This is the lowest state found from nine collinear starts. On the structure relaxed from parallel spins, rougher runs with fewer k-points give the states these energies in meV per Gd, by the share of Gd–Gd pairs that are opposed: this order (all at 4.26 Å, all at 5.52 Å and half at 8.19 Å), −5.4; all at 4.26 Å, half at 5.52 Å and half at 8.19 Å, −4.6; all at 4.26 Å, none at 5.52 Å and half at 8.19 Å, −4.0; none at 4.26 Å, all at 5.52 Å and all at 8.19 Å, −1.7; parallel, 0. With the full k-points, and relaxed only where that promised a gain, this state lies 4.8 meV per Gd below parallel spins. This order promised next to none, so its structure is the one to which the parallel start relaxed. The list leaves out further states, from −1.6 up.", "Band gap (PBEsol): 1.46 eV, direct. That is in the zone of the magnetic cell, which is twice as large as the crystal's primitive cell and folds its bands."]}, "run_times": {"this_calculation": ["VASP, PBEsol single point, 8 runs (12 atoms, spin-polarised): from 67 s (20 k-points, light settings) to 4.5 min (81 k-points) on 16 vCPUs, summing to 17 min.", "VASP, PBEsol single point, 8 runs (24 atoms, spin-polarised): from 1.9 min (12 k-points, light settings) to 6.9 min (40 k-points) on 32 vCPUs, summing to 29 min.", "The learned potential PET-OMat, finite-difference Hessian to precondition DFT's relaxation (12 atoms): 11 s on 4 vCPUs (Intel Xeon).", "VASP, PBEsol relaxation (12 atoms, 20 k-points, spin-polarised, 4 steps): 5.3 min on 16 vCPUs (Intel Xeon).", "VASP, PBEsol single point with band energies (24 atoms, 40 k-points, bands at 80 k-points, spin-polarised): 30 min on 32 vCPUs (AMD EPYC).", "Together these used 38 vCPU-hours."]}}